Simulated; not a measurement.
{"formula": "LiNiPO4", "space_group": "Pnma", "property": "the electronic and static permittivities, Born charges and optical vibrations at Γ", "method": {"name": "the dielectric response, starting from the crystal as relaxed in LDA", "program": "our DFT code", "run_in": "LDA", "as_run": ["Our DFT code calculated the response to a field and the vibrations at Γ by perturbation theory in LDA, for the relaxed crystal, in its magnetic order."], "by_quantity": ["birefringence: LDA, of the electrons alone, at long wavelengths; in size", "refractive index: LDA, of the electrons alone, at long wavelengths"], "in_general": "Perturbation theory gives the electronic permittivity and, except in most magnets, the Born charges. Where it can't take the ground state's functional, another stands in. Harmonic vibrations give the ions' part. Against measurements, r²SCAN's electronic permittivity was typically 5% off (HSE06's 2%), at worst 31% high or 66% low, and the top frequency 3%. Across 120 crystals, r²SCAN's static permittivity was typically 4% off below 20, and 21% above. Our DFT code gives the electrons' response and force constants. A repeat uses VASP. Our own scripts take slopes where runs give only forces or Berry phases, impose symmetry and sum rules, find the modes, and apply Gonze and Lee's formulas.", "caveats": ["In our tests r²SCAN's ε∞ was 7% above measurement in GaAs, but 29% in Cu₂O, whose band edge has d states."]}, "notes": ["Our DFT code calculated the response to a field and the vibrations at Γ by perturbation theory in LDA, for the relaxed crystal, in its magnetic order."], "caution": "Some of these results are doubtful; see the notes after them.", "structure": {"cell": {"a": 9.792, "b": 5.726, "c": 4.602}, "sites": [["Li", "4a", 0, 0, 0], ["Ni", "4c", 0.2274, 0.25, 0.489], ["P", "4c", 0.406, 0.25, 0.9229], ["O", "4c", 0.0518, 0.25, 0.7025], ["O", "4c", 0.4035, 0.25, 0.2531], ["O", "8d", 0.1678, 0.5377, 0.2784]], "relaxed_in": "LDA", "starting_structure": "a measured one from the Crystallography Open Database"}, "values": {"electronic_permittivity": 5.13, "static_permittivity": 8.8, "refractive_index": 2.264, "birefringence": 0.109, "lowest_optical_vibration_at_Γ_in_cm⁻¹": 116, "highest_vibration_at_Γ_without_the_longitudinal_shift_in_cm⁻¹": 1097, "highest_vibration_at_Γ_with_the_longitudinal_shift_in_cm⁻¹": 1135}, "notes_on_the_results": {"notes": ["Electronic permittivity ε∞, with the ions held: 5.08 along a, 5.40 along b and 4.90 along c, with a mean of 5.13. Well below the gap and above the vibrations, the mean gives a refractive index of 2.264, and the birefringence is 0.109. In LDA, whose gaps are usually too narrow, the least direct gap is only 1.05 eV, so the index and the figures that follow from it may be too large. In our tests r²SCAN's ε∞ was 7% above measurement in GaAs, but 29% in Cu₂O, whose band edge has d states.", "Born charges in e, as means over directions: Li +1.14 (principal values +0.82, +1.20 and +1.39), Ni +1.89 (principal values +1.68, +1.94 and +2.06), P +3.48 (principal values +3.14, +3.48 and +3.82), O1 −1.65 (principal values −2.52, −1.30 and −1.13), O2 −1.66 (principal values −2.50, −1.39 and −1.08), O3 −1.60 (principal values −2.10, −1.65 and −1.04).", "Static permittivity, with the ions free and the cell held: 9.43 along a, 8.65 along b and 8.40 along c, with a mean of 8.82. Of the 3.70 that the ions add to the mean, 0.59 comes from the vibration at 268 cm⁻¹ (kinetic energy 71% Li and 15% O) and 0.58 from that at 386 cm⁻¹ (59% Li, 29% O and 10% Ni). The lowest vibration that adds 0.1 or more is at 235 cm⁻¹ (46% O, 26% Li and 21% Ni), and adds 0.22. The polar vibrations' mean frequency, weighted by what each adds and taken over inverse squares, is 364 cm⁻¹. That leaves out those under 235 cm⁻¹, which together add only 0.06.", "Optical vibrations at Γ, without the longitudinal shift, run from 116 to 1097 cm⁻¹, and number 81. The lowest one's kinetic energy is 52% Ni, 35% O and 12% P, and the highest one's 56% O and 43% P. With the field that a long polar wave brings, the highest frequency in any direction is 1135 cm⁻¹."], "on_the_method": {"caveats": ["In LDA, whose gaps are usually too narrow, the least direct gap is only 1.05 eV, so the index and the figures that follow from it may be too large."]}}, "run_times": {"this_calculation": ["Our DFT code, LDA DFPT Γ-point phonons, permittivity and Born charges with their ground state (28 atoms, 80 k-points, 320-point k-mesh for the field's response in a reduced basis, spin-polarised): 18 min on 16 vCPUs (AMD EPYC)."]}}